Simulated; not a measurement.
{"formula": "In2RuI8", "space_group": "C2/m", "property": "spin–orbit splittings at the band edges", "method": {"name": "r²SCAN with spin–orbit coupling", "program": "dft", "known_error": "In our tests on 11 semiconductors with no atom heavier than tellurium, r²SCAN's split-off energies were typically 5% under the measured ones (in Carrier and Wei, arXiv:cond-mat/0403409), while its gaps are usually too narrow, and its spin splittings have had only one test against measurement (Sakano et al., arXiv:1205.3005)."}, "notes": ["The bands, and so the gap, were made self-consistent with spin–orbit coupling, with no atom moved.", "The crystal has an inversion, which with time reversal keeps every level twofold, so no band's spins are split.", "Coordinates of k are in the reciprocal axes of the conventional cell.", "The remaining notes are on the crystal's structure and ground state.", "The gap of a halide in r²SCAN+rVV10 is typically 25 to 35% too narrow, by our tests."], "caution": "The crystal's structure or ground state is in some doubt; see the notes after the results.", "values": {"r²SCAN_gap_without_the_coupling_eV": 1.16, "r²SCAN_gap_with_the_coupling_eV": 1.16, "valence_top_at": "zone-boundary point k = (1, 0, 0)", "conduction_bottom_at": "near k = (0.13, 0, −0.28)", "valence_spin_splitting_meV": 0, "valence_spin_splitting_coefficient_α_eV_Å": 0, "conduction_spin_splitting_meV": 0, "conduction_spin_splitting_coefficient_α_eV_Å": 0}, "structure": {"cell": {"a": 14.9, "b": 8.087, "c": 7.114, "beta": 90.18}, "sites": [["In", "4i", 0.1561, 0, 0.5561], ["Ru", "2a", 0, 0, 0], ["I", "4i", 0.1631, 0, 0.1681], ["I", "4i", 0.3311, 0, 0.6616], ["I", "8j", 0.0616, 0.2367, 0.7652]], "relaxed_in": "r²SCAN+rVV10", "starting_structure": "a calculated one from the Alexandria database"}, "ground_state": {"method": "r²SCAN+rVV10", "program": "dft", "energy_above_hull_meV_per_atom": 48, "magnetic_order": "none"}, "notes_on_the_results": {"notes": ["Without the coupling, neither edge is a threefold level that lies clear of the other bands, so no split-off energy is given.", "The remaining notes are on the crystal's structure and ground state.", "The crystal's relaxation moved far from the starting structure."]}, "run_times": {"this_property": ["r²SCAN single point, 2 runs (11 atoms): 13 s (30 k-points) and 27 s (90 k-points) on 4 vCPUs (Intel Xeon).", "r²SCAN single point with band energies (11 atoms, 30 k-points, bands at 67 k-points): 14 s on 16 vCPUs (Intel Xeon).", "r²SCAN single point with band energies, 2 runs (11 atoms, 30 k-points): 21 s (bands at 15 k-points) and 28 s (bands at 34 k-points) on 4 vCPUs (Intel Xeon).", "r²SCAN+SOC single point with band energies (11 atoms, 30 k-points, with a search for the band edges over many further k-points): 30 s on 16 vCPUs (Intel Xeon).", "Together these used 18 vCPU-minutes."]}}